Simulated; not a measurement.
{"formula": "Cu3P11", "space_group": "Cm", "property": "refractive index and optical absorption", "method": {"name": "r²SCAN by independent particles, moved to HSE06's gap, without excitons, local fields, phonons or spin–orbit coupling", "program": "dft", "known_error": "In our tests on 54 crystals with direct gaps over 1.2 eV, it missed the refractive index measured below the gap by 3% on average, while Abbe numbers were about a quarter too high, and absorption near the edge was often only half the measured."}, "notes": ["The onsets share the error of HSE06's gap. In our tests on 80 compounds of Cu or Ag, HSE06 missed the measured gap by 0.35 eV on average, and was usually too narrow.", "Coordinates of k are in the reciprocal axes of the conventional cell."], "caution": "Some of these results are doubtful; see the notes after them.", "values": {"refractive_index_at_long_wavelengths": 3.42, "electronic_permittivity": 11.7, "refractive_index_at_589_nm": 4.16, "refractive_index_at_589_nm_by_polarisation": {"at 20° from a": 4.13, "at 50° from c": 4.15, "along b": 4.2}, "birefringence_at_long_wavelengths": 0.026, "birefringence_at_589_nm": 0.075, "abbe_number": null, "onset_of_direct_absorption_at_1_per_μm_eV": 1.89, "onset_above_band_gap_eV": 0.5, "onset_of_direct_absorption_at_10_per_μm_eV": 2.36, "direct_absorption_at_589_nm_per_μm": 3.1, "efficiency_of_an_ideal_solar_cell_0.5_μm_thick_by_direct_absorption_percent": 17.2}, "structure": {"cell": {"a": 12.616, "b": 7.239, "c": 6.336, "beta": 119.44}, "sites": [["Cu", "2a", 0, 0, 0], ["Cu", "2a", 0.2878, 0, 0.5656], ["Cu", "2a", 0.5789, 0, 0.3892], ["P", "2a", 0.0808, 0, 0.4247], ["P", "2a", 0.4724, 0, 0.9547], ["P", "2a", 0.7988, 0, 0.6075], ["P", "4b", 0.018, 0.2535, 0.5199], ["P", "4b", 0.0679, 0.2624, 0.9092], ["P", "4b", 0.2573, 0.3433, 0.0419], ["P", "4b", 0.3245, 0.2651, 0.4191]], "relaxed_in": "r²SCAN", "starting_structure": "a calculated one from the Open Quantum Materials Database"}, "ground_state": {"method": "r²SCAN", "program": "dft", "energy_above_hull_meV_per_atom": 22, "magnetic_order": "none"}, "notes_on_the_results": {"notes": ["Every transition is moved up by 0.52 eV, which makes the least direct gap 1.79 eV, as in HSE06. The band gap in HSE06 is 1.39 eV, and without phonons nothing is absorbed between the two.", "The transition across r²SCAN's least direct gap, at a point near k = (0.04, 0.03, −0.37), is weak: its Kane energy 2|p|²/m is 0.02 eV, as a mean over polarisations. The first transition at that point whose mean Kane energy is 1 eV or more lies 0.93 eV higher.", "The polarisations' onsets lie close together: their spread, from where one reaches 1 per μm to where all do, is 0.08 eV.", "Up to 9 eV, the mean ε₂, smoothed, has a peak of 15 at 3.9 eV.", "Light of 589 nm lies above the direct gap, so the index there is the real part of a complex one, which we haven't tested and which can change fast with the wavelength. The mean index rises by 0.5848 from 656 to 486 nm, for an Abbe number of 5.4, which doesn't count, since the crystal absorbs at or near those wavelengths.", "Sunlight (AM1.5G) offers 33.3 mA/cm² above the band gap of 1.39 eV, of which a film 500 nm thick on a mirror, with no reflection at its front, absorbs 17.4 by direct transitions. With only the radiative loss of a perfect absorber with that gap, a film's efficiency would be 17.2%. With so indirect a gap a real film also absorbs with a phonon's help, as silicon does, and could be far more efficient.", "The remaining notes are on the crystal's structure and ground state.", "At its size, the gap in r²SCAN is typically 20 to 40% too narrow, by our tests, and can be under half the real one."]}, "run_times": {"this_property": ["HSE06 single point with band energies (14 atoms, 75 k-points, bands at 7 k-points): 52 s on 16 vCPUs (AMD EPYC).", "r²SCAN single point with independent-particle optics, 2 runs (14 atoms, 144 k-points): 47 s (1 k-point for the optics, 20 empty bands) and 28 min (51 empty bands) on 4 vCPUs (AMD EPYC).", "Together these used 2.1 vCPU-hours."]}}